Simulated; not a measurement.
{"property": "core-level binding energies and their shifts (XPS)", "surface": "bare GaAs(110)", "species": "H2O (water), adsorbed whole. Its O is bonded to 1 Ga of the surface.", "structure_from": "r²SCAN+rVV10 in our DFT code relaxed it, after a search with a learned potential. It's the lowest structure found in which the adsorbate stays whole, and its reactions, which may lead lower, weren't searched for. In that functional it lies at -0.97 eV from the clean slab and the free adsorbate.", "series": ["Core levels after adsorption of the hydrides of C, N, O and F on bare GaAs(110), changing the element", "Core levels after adsorption of water and the alcohols, ROH, on bare GaAs(110), changing the group R", "Core levels after adsorption of OHx on bare GaAs(110), changing the number of H", "Core levels after adsorption of oxidants on bare GaAs(110), changing the oxidant", "Core levels after adsorption of H2O on the bare (110) faces of zinc-blende semiconductors, changing the compound"], "slab": "The slab was cut from the bulk crystal, with 5 atomic layers and a bare, relaxed back. The lowest 2 are held. Here its cell has 30 Ga, 30 As, O and 2 H in all, on 1.35 nm², which makes 0.74 of the added species per nm².", "definition": "A binding energy is the energy that takes one electron out of that atom's core shell, with the other electrons relaxed and the nuclei held, as in the main line of an X-ray photoelectron spectrum (XPS). It counts from the clean face's vacuum level, with the substrate's own lines held where they are on the clean face, as spectra are aligned in practice. A measured spectrum counts from the sample's Fermi level, and so lies several eV lower, so it's the distances between the lines here, the substrate's included, that compare with one. A shift is this line less the other, so that a positive one is a higher binding energy. Its initial-state part is the change in the depth of the shell's Kohn–Sham level without a hole, and its final-state part is the rest, which is negative where the hole is better screened. Satellites, multiplets and vibrations are left out.", "method": "Plane-wave PAW DFT in VASP 6.6.1, in r²SCAN, HSE06 and PBEsol, all on that one structure, with a cutoff of 450 eV, real-space projectors, Gaussian smearing of 0.05 eV, a shifted 2×2 mesh, and the Coulomb kernel cut off across the vacuum. The PAW files are Ga_d, As_GW, O and H. Each energy is the difference of two self-consistent total energies, with and without the hole (ΔSCF). The hole is spherical and has no spin, and the rest of the core is frozen. The runs have no spin. The electron leaves the slab. Our own classical correction turns the thin slab, with a hole in every cell, into a thick solid with one hole. It treats the hole as a charge in a layered dielectric (after Komsa and Pasquarello, Phys. Rev. Lett. 110, 095505, 2013), whose permittivity is the slab's own answer to a field in r²SCAN. With a hole the bands' fillings are held, with few or no empty bands, so VASP's warnings of too few bands and of their order are expected. The energy is minimised until a step gains under 3 meV, or for at most 16 steps (twice, if those still gain over 30), in PBEsol from the ground state's orbitals, and then in each other functional from the last one's. That aims at the state which grows out of the ground state, though where the hole pulls an empty level down, electrons can drift into it. HSE06 took one point of that mesh, plus r²SCAN's change from there to the whole mesh. Charges are Bader's, from critic2, and count the hole's own. They're only a rough guide to a shift, since a hole makes its atom's basin swell, and the border between two atoms of one element moves easily. So a species' gain of Bader electrons overstates what the hole draws from the slab, most of all where its atom is bonded to the surface. A bond here is a distance within about 0.4 Å of the sum of two covalent radii.", "scale": "The calculation gives only differences, so each functional is made to match one measured line of each element, which no shift depends on: O 1s at 539.9 eV in H2O gas (as given by Ozaki et al., 2016); Ga 2p3/2 at 1116.4 eV from the Fermi level in gallium (as given by the X-Ray Data Booklet), with HSE06 made to match r²SCAN on GaMe3 gas instead; As 3d5/2 at 41.7 eV from the Fermi level in arsenic (as given by the X-Ray Data Booklet), with HSE06 made to match r²SCAN on AsH3 gas instead. ", "known_errors": "Our lab check was on bare and ended faces of Si, Ge, diamond and SiC, small organic molecules on Si and Ge, and bare III–V faces. r²SCAN missed 31 measured shifts between two lines of one element in one sample by 0.12 eV on average, or 25% of their mean size (HSE06 by 0.12 eV and PBEsol by 0.14 eV), and by 0.6 at most, and had the right sign in 24 of the 25 of 0.2 eV or more. It missed 6 distances between lines of unlike elements by 0.17 eV on average, or 0.06% (HSE06 by 0.16 eV and PBEsol by 0.24 eV), and by 0.3 at most. In a change of those from one species or surface to another it missed by 0.23 eV, or 25% of the changes' mean size. That met our own marks. It had no case like this one, with such a species on this sort of substrate, so these values' errors may be larger. The scale of Ga and As is set in a metallic crystal, and carries over to other materials less well. On such scales r²SCAN's binding energies of gases were off from measurements by -0.1 to +0.1 eV for Sn, -1.2 to -0.3 eV for Ti, -1.1 to -0.3 eV for Cr, +0.3 to +0.4 eV for Fe and +0.2 to +0.9 eV for Co (at most 0.3%), and no other element was tested. A distance between such a line and another element's has that error too, and shifts between like compounds should be surer. On the molecules by which we chose the PAW files, r²SCAN's shifts differed on average from those of all-electron PySCF, whose whole core relaxes, by 0.03 eV for O (2%; 8 molecules; 0.05 eV in the final-state part alone), 0.04 eV for Ga (2%; 4 molecules; 0.29 eV in the final-state part alone) and 0.07 eV for As (3%; 3 molecules; 0.03 eV in the final-state part alone). In tests on a few insulators and semiconductors, a line moved by 0.03 eV on average and 0.16 at most with the holes twice as far apart, at the same coverage (21 holes, in PBEsol); by 0.03 eV on average and 0.10 at most with a thicker slab (9 holes, in PBEsol); by 0.01 eV on average and 0.08 at most with a finer k-mesh (15 holes, in PBEsol); by 0.03 eV on average and 0.13 at most with a cutoff of 600 eV and exact projectors (9 holes, in r²SCAN). Between our thin slabs of one compound, the distance of the substrate's own lines from each other varies by up to about 0.4 eV (0.7 in SrTiO₃). No shift of a surface species from a free molecule was checked against measurements, and such a one also has the error of the face's vacuum level. The lines are for this coverage, and include the field of the species in the other cells. In three PBEsol tests outside metals, a quarter of the coverage moved a line by 0.14 to 0.37 eV, or 14 to 27% of the species' change to the vacuum level. A line also depends on its structure: bonds 0.02 Å shorter moved one molecule's Hf 4f by 0.22 eV.", "substrate": {"about": "Its own lines are of a hole on one atom near the clean slab's middle, which is only 4 Å under its outermost atoms, moved by their initial-state shifts to the mean of that element's atoms there.", "binding_energy_eV": {"Ga 2p3/2": {"r²SCAN": 1121.82, "HSE06": 1121.84, "PBEsol": 1121.66}, "As 3d5/2": {"r²SCAN": 45.7, "HSE06": 45.74, "PBEsol": 45.76}}, "electronic_permittivity_in_the_slab's_middle_in_r²SCAN": 12.1, "change_of_the_vacuum_level_from_the_clean_face's_in_r²SCAN_eV": -0.11}, "lines": [{"line": "O 1s", "atom": "O1", "which_is": "O in H2O, bonded to 2 H, and to Ga of the surface", "atoms_like_it_with_itself": 1, "bond_lengths_ang": {"H": [0.98, 0.98], "surface Ga": [2.13]}, "height_over_the_clean_face's_outermost_heavy_atom_ang": 1.1, "binding_energy_eV": {"r²SCAN": 538.59, "HSE06": 538.57, "PBEsol": 538.41}, "shifts": [{"from": "free H2O's O bonded to 2 H", "eV": {"r²SCAN": -1.31, "HSE06": -1.33, "PBEsol": -1.49}, "initial-state_part_in_r²SCAN_eV": 2.18, "final-state_part_in_r²SCAN_eV": -3.49}], "in_r²SCAN": {"bader_charge_without_and_with_the_hole_e": [-1.25, -1.01], "species'_gain_of_bader_electrons_with_the_hole": 0.36, "correction_for_the_hole's_images_already_included_eV": 2.15}}, {"line": "Ga 2p3/2", "atom": "Ga2", "which_is": "surface Ga bonded to 3 As, and to O of the species", "atoms_like_it_with_itself": 1, "bond_lengths_ang": {"As": [2.43, 2.45, 2.45], "species O": [2.13]}, "height_over_the_clean_face's_outermost_heavy_atom_ang": -0.5, "binding_energy_eV": {"r²SCAN": 1122.03, "HSE06": 1122.05, "PBEsol": 1121.85}, "shifts": [{"from": "the substrate's own line", "eV": {"r²SCAN": 0.21, "HSE06": 0.22, "PBEsol": 0.19}, "initial-state_part_in_r²SCAN_eV": -0.16, "final-state_part_in_r²SCAN_eV": 0.37}], "in_r²SCAN": {"bader_charge_without_and_with_the_hole_e": [0.84, 0.8], "correction_for_the_hole's_images_already_included_eV": 2.03}}], "agreement_of_the_functionals": {"shifts_whose_sign_they_agree_on": 2, "shifts_whose_sign_they_disagree_on": 0, "their_mean_span": "0.10 eV, or 13% of the shifts' mean size"}, "clean_face's_top_atoms'_binding_energies_in_r²SCAN_eV": ["Ga bonded to 3 As, 0.7 Å deep: 1122.11"], "structure": {"about": "In Å, with z along the outward normal. The atoms with lines are numbered, and the rest of the species and the slab's nearest atoms follow.", "cell_ang": [[11.98, 0.0, 0.0], [0.0, 11.295, 0.0], [0.0, 0.0, 20.0]], "atoms": ["O1 0.00 0.00 0.00", "Ga2 0.00 1.48 -1.53", "H 0.77 -0.60 -0.09", "H -0.77 -0.60 -0.08", "As -0.01 -0.14 -3.35", "As 1.98 2.82 -1.04", "As -1.99 2.82 -1.04", "As 1.98 -2.77 -1.10", "As -1.99 -2.77 -1.10", "Ga 1.97 -1.57 -3.27", "Ga -1.99 -1.57 -3.27"]}, "run_times": ["the ground state of a slab in VASP, in PBEsol and then r²SCAN, with its answer to a field (63 atoms): 428 s on 16 vCPUs (AMD EPYC).", "the ground state of a slab in VASP, in PBEsol and then r²SCAN and then HSE06 (63 atoms): 1,241 s on 16 vCPUs (Intel Xeon).", "a core hole of a slab in VASP, in PBEsol and then r²SCAN, 2 runs (63 atoms): 324 to 501 s each on 16 vCPUs (AMD EPYC, Intel Xeon).", "a core hole of a slab in VASP, in PBEsol and then r²SCAN and then HSE06, 2 runs (63 atoms): 588 to 673 s each on 16 vCPUs (AMD EPYC, Intel Xeon)."]}